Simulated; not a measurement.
{"material": "Mo on AlAs(001)", "family": "semiconductors under one contact", "design": {"semiconductor": "AlAs", "face": "(001)", "contact": "Mo"}, "name": "Mo on AlAs(001)", "semiconductor": "AlAs", "semiconductor_face": "(001)", "contact": "Mo", "contact_structure": "bcc", "contact_space_group": "Im-3m", "spin": "none, so any magnetic order is left out", "terminating_element": null, "segregated_element": null, "method": "Periodic cells of alternating semiconductor and contact, each with two interfaces and its own orientation of the contact, which takes the strain. The learned potential PET-MAD chose each cell's endings and arrangement. Our DFT code then relaxed all but the semiconductor's middle in r²SCAN (PAW, 480 eV). A barrier joins r²SCAN's Fermi level to the bulk's HSE06 band edges through the electrostatic potential in that middle, with spin–orbit coupling in the valence edge. It and the interface energy are means of the cell's two interfaces. The interface energy is against the bulk semiconductor and the strained contact, whose strain energy is the learned potential's, at the chemical potentials given, which are in the middle of any range that is left free, and against the pure element for any added atoms. That with no reservoir has each cell at the potentials that favour it least, of those that the two crystals allow. A relaxation has settled once its forces are under 0.12 eV/Å and the next step promises under 0.03 eV, or once they are under 0.35 eV/Å and two steps have gained under 0.03 eV.", "check_against_measurements": {"summary": "The calculated electron barriers were compared with 84 published values, for cleanly laid metals and a few silicides on 16 semiconductors, and their difference between two semiconductors under one contact was 0.42 eV off (root mean square), or 0.38 eV without two partly finished cases. Diamond, SiC, GaN and ZnO were then set aside, as their barriers had been 0.6 to 1.2 eV off in separate checks of changing the contact, and on the other eleven it was 0.30 eV off, against 0.58 eV for predicting none, with barriers that were 0.16 eV too low on average, and nearly 0.4 eV on ZnS, ZnTe and CdTe. The difference between two contacts on one III–V crystal was worse than predicting none, and so was that between two nitrides or other such compounds on Si or Ge. On Ge, counting a later comparison, six of the seven contacts that were calculated under 0.35 eV measure 0.49 to 0.60. The ordered alloys, InAs, GaSb, AlSb, AlP, BP, BAs, BeTe, CdSe, the polar faces of CdS, compound contacts on any of these but Si and Ge, hole barriers, interface energies and the effect of changing the face are unchecked.", "properties": {"electron barrier": {"bar": "missed, with an error in a change of 0.42 eV, against a bar of 0.40 and 1.50 for predicting no change, once two partly finished cases are counted", "least_change_taken_as_resolved": "0.45 eV"}}, "failed": {"a barrier's change between two contacts on one III–V crystal": "an error in a change of 0.22 eV, against a bar of 0.40 and 0.17 for predicting no change", "a barrier's change between two nitrides or other such compounds on Si or Ge": "an error in a change of 0.36 eV, against a bar of 0.40 and 0.26 for predicting no change"}}, "notes": ["arsenic's chemical potential is against its layers as r²SCAN relaxed them, which lie much further apart than in grey arsenic", "every interface is clean and at 0 K; the search lets the outer 3 to 4 Å of each crystal mix, which for a reactive metal can take up most or all of the contact, as that may be only 11 Å thick", "the search is short and can miss the lowest arrangement, and the barriers have no image lowering or band bending", "the k-mesh is shifted to leave out the zone's centre, so states at a band's very edge aren't sampled; a negative barrier means that the Fermi level lies in the band, and its size is rough", "VASP supplied the band edges' small steps from the k-mesh to the true extrema, and the spin–orbit shift"], "electron_barrier_eV": 0.84, "hole_barrier_eV": 1.16, "hse06_band_gap_eV": 1.99, "interface_energy_J_per_m2": 1.65, "interface_energy_with_no_reservoir_J_per_m2": 1.72, "values_are": "means over the cells", "cells_without_a_result": 0, "barrier_standard_error_eV": 0.15, "barrier_standard_error_is": "from these cells' scatter", "chemical_potentials_against_the_elements_eV": {"Al": -0.63, "As": -0.63, "Mo": 0.0}, "cells": [{"contact_face": "(100)", "contact_strains_percent": [0.7, 0.7], "area_angstrom2": 80.6, "formula": "Al38As39Mo64", "electron_barrier_eV": 0.99, "hole_barrier_eV": 1.01, "interface_energy_J_per_m2": 1.53, "rough_electron_barriers_at_the_semiconductors_upper_and_lower_faces_from_the_field_in_its_middle_eV": [1.14, 0.83], "depth_of_the_deepest_atom_whose_bonding_differs_from_the_bulks_angstrom": 7.1, "k_mesh": [4, 4, 1], "largest_force_eV_per_angstrom": 0.14, "relaxation_settled": true, "thickest_mixed_layer_angstrom": 0.0, "contact_atoms": 64, "contact_atoms_over_3.6_angstrom_from_the_semiconductors": 32, "structure_from_the_learned_potential": {"lattice_angstrom": [[4.014, 8.028, 0.0], [-8.028, 4.014, 0.0], [-0.498, 1.191, 33.453]], "species": ["Mo", "Mo", "Mo", "Mo", "Mo", "Mo", "Mo", "Mo", "Mo", "Mo", "Mo", "Mo", "Mo", "Mo", "Mo", "Mo", "Mo", "Mo", "Mo", "Mo", "Mo", "Mo", "Mo", "Mo", "As", "As", "As", "As", "Al", "Al", "Al", "Al", "Al", "Al", "Al", "As", "As", "As", "As", "As", "Al", "Al", "Al", "Al", "Al", "As", "As", "As", "As", "As", "Al", "Al", "Al", "Al", "Al", "As", "As", "As", "As", "As", "Al", "Al", "Al", "Al", "Al", "As", "As", "As", "As", "As", "Al", "Al", "Al", "Al", "Al", "As", "As", "As", "As", "As", "Al", "Al", "Al", "Al", "Al", "As", "As", "As", "As", "As", "Al", "Al", "Al", "Al", "Al", "Al", "As", "As", "As", "As", "As", "Mo", "Mo", "Mo", "Mo", "Mo", "Mo", "Mo", "Mo", "Mo", "Mo", "Mo", "Mo", "Mo", "Mo", "Mo", "Mo", "Mo", "Mo", "Mo", "Mo", "Mo", "Mo", "Mo", "Mo", "Mo", "Mo", "Mo", "Mo", "Mo", "Mo", "Mo", "Mo", "Mo", "Mo", "Mo", "Mo", "Mo", "Mo", "Mo", "Mo"], "cartesian_positions_angstrom": [[-1.574, 5.645, -12.933], [1.442, 6.635, -12.936], [-2.59, 8.654, -12.913], [0.434, 9.655, -12.903], [-3.577, 11.663, -12.859], [-0.565, 2.634, -12.889], [-4.586, 4.645, -12.892], [-5.587, 7.645, -12.846], [2.447, 8.658, -11.32], [-1.579, 10.658, -11.331], [-0.56, 7.664, -11.324], [-6.576, 5.652, -11.32], [-2.576, 3.627, -11.325], [0.428, 4.627, -11.295], [-4.593, 9.634, -11.279], [-3.583, 6.663, -11.298], [-1.583, 5.665, -9.868], [1.442, 6.65, -9.86], [-2.515, 8.655, -9.784], [0.446, 9.663, -9.802], [-0.575, 2.601, -9.764], [-3.604, 11.638, -9.678], [-4.56, 4.608, -9.763], [-5.649, 7.674, -9.564], [-6.532, 5.555, -8.534], [-1.619, 10.601, -8.452], [-2.399, 3.765, -8.421], [2.24, 8.55, -8.393], [-4.524, 9.562, -8.212], [0.328, 4.918, -8.186], [-3.471, 6.736, -8.28], [-0.555, 7.482, -8.12], [-7.951, 4.06, -6.848], [-4.168, 3.753, -6.724], [-5.979, 7.384, -6.851], [0.009, 9.692, -5.609], [-4.023, 6.035, -5.77], [-4.072, 9.93, -5.705], [0.067, 2.18, -5.668], [-0.013, 6.064, -5.87], [2.007, 6.021, -4.257], [-2.007, 2.007, -4.257], [-2.007, 6.021, -4.257], [-2.007, 10.034, -4.257], [-6.021, 6.021, -4.257], [2.007, 8.028, -2.838], [-2.007, 4.014, -2.838], [-2.007, 8.028, -2.838], [-6.021, 4.014, -2.838], [2.007, 4.014, -2.838], [-4.014, 8.028, -1.419], [4.014, 8.028, -1.419], [0.0, 4.014, -1.419], [0.0, 8.028, -1.419], [-4.014, 4.014, -1.419], [-4.014, 10.034, 0.0], [0.0, 2.007, 0.0], [0.0, 6.021, 0.0], [-4.014, 2.007, 0.0], [-4.014, 6.021, 0.0], [-2.007, 6.021, 1.419], [-2.007, 10.034, 1.419], [-6.021, 6.021, 1.419], [2.007, 6.021, 1.419], [-2.007, 2.007, 1.419], [-2.007, 8.028, 2.838], [-6.021, 4.014, 2.838], [2.007, 4.014, 2.838], [2.007, 8.028, 2.838], [-2.007, 4.014, 2.838], [0.0, 4.014, 4.257], [0.0, 8.028, 4.257], [-4.014, 4.014, 4.257], [-4.014, 8.028, 4.257], [0.0, 0.0, 4.257], [-0.008, 6.008, 5.651], [-3.949, 2.001, 5.673], [-3.994, 6.025, 5.715], [-4.056, 10.036, 5.665], [-0.051, 2.022, 5.71], [-1.991, 9.886, 6.977], [-6.057, 6.129, 7.076], [1.955, 6.028, 7.107], [-1.947, 6.06, 7.146], [-2.017, 2.009, 7.236], [-6.024, 3.974, 8.23], [-1.729, 8.028, 8.524], [1.82, 7.965, 8.63], [1.991, 4.113, 8.609], [-1.842, 4.045, 8.666], [-3.988, 11.587, 9.515], [-4.072, 4.256, 9.588], [-3.843, 7.931, 9.686], [1.743, 4.81, 11.106], [1.037, 7.745, 11.131], [-1.011, 3.865, 11.158], [-3.154, 9.903, 11.262], [-5.069, 5.878, 11.284], [-3.996, 2.649, 11.402], [-0.163, 0.993, 11.436], [-1.96, 6.763, 11.436], [-4.067, 7.854, 12.493], [-1.115, 8.841, 12.698], [-3.119, 4.829, 12.724], [1.001, 2.802, 12.745], [2.984, 6.811, 12.744], [-6.075, 3.804, 12.74], [-0.043, 5.826, 12.757], [-2.079, 1.824, 12.775], [1.96, 4.843, 14.249], [0.926, 7.841, 14.252], [-3.067, 9.84, 14.255], [-5.082, 5.838, 14.259], [-2.079, 6.816, 14.267], [-1.048, 3.819, 14.266], [-0.05, 0.792, 14.284], [-4.093, 2.839, 14.285], [-4.075, 7.836, 15.792], [-1.064, 8.838, 15.831], [-6.086, 3.825, 15.833], [0.944, 2.829, 15.851], [-3.07, 4.826, 15.845], [2.941, 6.83, 15.859], [-2.065, 1.814, 15.859], [-0.066, 5.832, 15.867], [-3.076, 9.844, 17.386], [-2.068, 6.834, 17.392], [0.943, 7.835, 17.38], [1.943, 4.824, 17.406], [-5.078, 5.831, 17.396], [-4.074, 2.817, 17.401], [-1.064, 3.824, 17.395], [-0.062, 0.817, 17.414], [2.949, 6.832, 19.017], [-4.08, 7.839, 18.997], [-1.071, 8.839, 18.999], [-0.06, 5.829, 19.017], [0.942, 2.819, 19.007], [-6.083, 3.823, 18.995], [-3.072, 4.83, 19.0], [-2.07, 1.815, 19.008]]}, "structure_relaxed_in_r2scan": {"lattice_angstrom": [[4.014, 8.028, 0.0], [-8.028, 4.014, 0.0], [-0.497, 1.111, 33.318]], "species": ["Mo", "Mo", "Mo", "Mo", "Mo", "Mo", "Mo", "Mo", "Mo", "Mo", "Mo", "Mo", "Mo", "Mo", "Mo", "Mo", "Mo", "Mo", "Mo", "Mo", "Mo", "Mo", "Mo", "Mo", "As", "As", "As", "As", "Al", "Al", "Al", "Al", "Al", "Al", "Al", "As", "As", "As", "As", "As", "Al", "Al", "Al", "Al", "Al", "As", "As", "As", "As", "As", "Al", "Al", "Al", "Al", "Al", "As", "As", "As", "As", "As", "Al", "Al", "Al", "Al", "Al", "As", "As", "As", "As", "As", "Al", "Al", "Al", "Al", "Al", "As", "As", "As", "As", "As", "Al", "Al", "Al", "Al", "Al", "As", "As", "As", "As", "As", "Al", "Al", "Al", "Al", "Al", "Al", "As", "As", "As", "As", "As", "Mo", "Mo", "Mo", "Mo", "Mo", "Mo", "Mo", "Mo", "Mo", "Mo", "Mo", "Mo", "Mo", "Mo", "Mo", "Mo", "Mo", "Mo", "Mo", "Mo", "Mo", "Mo", "Mo", "Mo", "Mo", "Mo", "Mo", "Mo", "Mo", "Mo", "Mo", "Mo", "Mo", "Mo", "Mo", "Mo", "Mo", "Mo", "Mo", "Mo"], "cartesian_positions_angstrom": [[-1.581, 5.707, -12.897], [1.43, 6.712, -12.887], [-2.592, 8.722, -12.871], [0.428, 9.725, -12.884], [-3.587, 11.723, -12.849], [-0.568, 2.704, -12.858], [-4.595, 4.719, -12.857], [-5.59, 7.72, -12.856], [2.434, 8.742, -11.241], [-1.573, 10.722, -11.241], [-0.568, 7.741, -11.266], [-6.587, 5.73, -11.227], [-2.581, 3.695, -11.245], [0.425, 4.706, -11.24], [-4.592, 9.715, -11.238], [-3.595, 6.73, -11.24], [-1.582, 5.742, -9.866], [1.429, 6.737, -9.864], [-2.549, 8.734, -9.784], [0.444, 9.771, -9.789], [-0.595, 2.649, -9.752], [-3.609, 11.753, -9.698], [-4.57, 4.646, -9.745], [-5.633, 7.737, -9.642], [-6.516, 5.662, -8.456], [-1.697, 10.631, -8.336], [-2.377, 3.879, -8.348], [2.243, 8.596, -8.312], [-4.601, 9.659, -8.221], [0.351, 5.003, -8.188], [-3.473, 6.803, -8.245], [-0.563, 7.571, -8.061], [-7.896, 4.053, -6.84], [-4.168, 3.806, -6.717], [-5.978, 7.498, -6.805], [0.004, 9.718, -5.623], [-4.018, 6.069, -5.757], [-4.085, 9.9, -5.714], [0.071, 2.158, -5.633], [-0.018, 6.092, -5.863], [2.007, 6.021, -4.257], [-2.007, 2.007, -4.257], [-2.007, 6.021, -4.257], [-2.007, 10.034, -4.257], [-6.021, 6.021, -4.257], [2.007, 8.028, -2.838], [-2.007, 4.014, -2.838], [-2.007, 8.028, -2.838], [-6.021, 4.014, -2.838], [2.007, 4.014, -2.838], [-4.014, 8.028, -1.419], [4.014, 8.028, -1.419], [0.0, 4.014, -1.419], [0.0, 8.028, -1.419], [-4.014, 4.014, -1.419], [-4.014, 10.034, 0.0], [0.0, 2.007, 0.0], [0.0, 6.021, 0.0], [-4.014, 2.007, 0.0], [-4.014, 6.021, 0.0], [-2.007, 6.021, 1.419], [-2.007, 10.034, 1.419], [-6.021, 6.021, 1.419], [2.007, 6.021, 1.419], [-2.007, 2.007, 1.419], [-2.007, 8.028, 2.838], [-6.021, 4.014, 2.838], [2.007, 4.014, 2.838], [2.007, 8.028, 2.838], [-2.007, 4.014, 2.838], [0.0, 4.014, 4.257], [0.0, 8.028, 4.257], [-4.014, 4.014, 4.257], [-4.014, 8.028, 4.257], [0.0, 0.0, 4.257], [0.007, 6.006, 5.645], [-3.944, 2.005, 5.661], [-3.995, 6.025, 5.713], [-4.069, 10.04, 5.658], [-0.052, 2.024, 5.71], [-1.995, 9.901, 6.949], [-6.054, 6.135, 7.084], [1.959, 6.024, 7.122], [-1.938, 6.055, 7.128], [-2.023, 2.01, 7.236], [-6.027, 3.976, 8.214], [-1.718, 8.034, 8.472], [1.811, 7.966, 8.63], [1.996, 4.111, 8.632], [-1.844, 4.052, 8.654], [-3.985, 11.568, 9.511], [-4.076, 4.258, 9.588], [-3.811, 7.864, 9.663], [1.763, 4.819, 11.114], [1.013, 7.721, 11.088], [-0.997, 3.867, 11.108], [-3.196, 9.85, 11.201], [-5.096, 5.898, 11.227], [-3.963, 2.612, 11.324], [-0.215, 0.991, 11.39], [-1.94, 6.698, 11.338], [-4.052, 7.814, 12.572], [-1.14, 8.833, 12.702], [-3.144, 4.806, 12.727], [0.977, 2.787, 12.745], [2.971, 6.814, 12.756], [-6.086, 3.793, 12.713], [-0.055, 5.81, 12.766], [-2.095, 1.808, 12.806], [1.954, 4.809, 14.189], [0.921, 7.814, 14.205], [-3.074, 9.826, 14.188], [-5.094, 5.804, 14.19], [-2.094, 6.813, 14.182], [-1.066, 3.806, 14.21], [-0.056, 0.777, 14.215], [-4.113, 2.807, 14.199], [-4.093, 7.82, 15.798], [-1.071, 8.818, 15.811], [-6.096, 3.803, 15.824], [0.931, 2.814, 15.83], [-3.078, 4.804, 15.822], [2.93, 6.815, 15.832], [-2.078, 1.799, 15.84], [-0.071, 5.81, 15.832], [-3.081, 9.827, 17.311], [-2.081, 6.82, 17.301], [0.931, 7.825, 17.314], [1.932, 4.81, 17.326], [-5.085, 5.812, 17.318], [-4.088, 2.807, 17.313], [-1.077, 3.807, 17.323], [-0.066, 0.802, 17.326], [2.945, 6.819, 18.958], [-4.09, 7.823, 18.948], [-1.078, 8.832, 18.95], [-0.072, 5.813, 18.958], [0.934, 2.804, 18.972], [-6.091, 3.815, 18.958], [-3.086, 4.811, 18.956], [-2.073, 1.803, 18.962]]}}, {"contact_face": "(110)", "contact_strains_percent": [4.0, -1.9], "area_angstrom2": 64.4, "formula": "Al31As30Mo54", "electron_barrier_eV": 0.69, "hole_barrier_eV": 1.31, "interface_energy_J_per_m2": 1.78, "rough_electron_barriers_at_the_semiconductors_upper_and_lower_faces_from_the_field_in_its_middle_eV": [0.83, 0.55], "depth_of_the_deepest_atom_whose_bonding_differs_from_the_bulks_angstrom": 5.7, "k_mesh": [4, 4, 1], "largest_force_eV_per_angstrom": 0.1, "relaxation_settled": true, "thickest_mixed_layer_angstrom": 0.0, "contact_atoms": 54, "contact_atoms_over_3.6_angstrom_from_the_semiconductors": 36, "structure_from_the_learned_potential": {"lattice_angstrom": [[8.028, 0.0, 0.0], [0.0, 8.028, 0.0], [-0.76, -2.161, 34.062]], "species": ["Mo", "Mo", "Mo", "Mo", "Mo", "Mo", "Mo", "Mo", "Mo", "Mo", "Mo", "Mo", "Mo", "Mo", "Mo", "Mo", "Mo", "Mo", "As", "As", "Al", "Al", "As", "As", "Al", "Al", "Al", "As", "As", "As", "As", "Al", "Al", "Al", "Al", "As", "As", "As", "As", "Al", "Al", "Al", "Al", "As", "As", "As", "As", "Al", "Al", "Al", "Al", "As", "As", "As", "As", "Al", "Al", "Al", "Al", "As", "As", "As", "As", "Al", "Al", "Al", "Al", "As", "As", "As", "As", "Al", "Al", "Al", "Al", "Al", "Al", "As", "As", "Mo", "Mo", "Mo", "Mo", "Mo", "Mo", "Mo", "Mo", "Mo", "Mo", "Mo", "Mo", "Mo", "Mo", "Mo", "Mo", "Mo", "Mo", "Mo", "Mo", "Mo", "Mo", "Mo", "Mo", "Mo", "Mo", "Mo", "Mo", "Mo", "Mo", "Mo", "Mo", "Mo", "Mo", "Mo", "Mo"], "cartesian_positions_angstrom": [[2.049, 0.659, -15.531], [1.957, 3.349, -15.532], [2.004, 6.018, -15.44], [4.699, 4.247, -15.417], [7.335, 7.79, -15.416], [7.343, 2.481, -15.421], [4.689, 1.528, -15.42], [4.7, 6.896, -15.369], [7.332, 5.142, -15.367], [0.75, 1.522, -13.362], [3.256, 2.486, -13.362], [3.278, 5.032, -13.32], [0.732, 7.002, -13.322], [5.974, 3.315, -13.215], [6.06, 0.688, -13.216], [0.61, 4.257, -13.124], [3.4, 7.777, -13.12], [6.021, 6.018, -13.045], [7.705, 2.42, -11.345], [4.333, 1.59, -11.346], [2.244, 3.578, -11.166], [1.766, 0.429, -11.165], [0.139, 5.918, -11.151], [3.87, 6.115, -11.149], [6.019, 6.019, -9.979], [6.02, 2.004, -9.658], [2.0, 6.014, -9.416], [2.054, 3.77, -8.589], [1.957, 0.232, -8.59], [6.057, 7.951, -8.456], [5.98, 4.087, -8.458], [0.024, 3.973, -7.137], [3.986, 0.039, -7.135], [0.029, -0.002, -7.067], [3.982, 4.016, -7.068], [3.984, 6.053, -5.706], [4.015, 2.007, -5.677], [8.057, 5.986, -5.707], [8.026, 2.006, -5.676], [6.021, 2.007, -4.257], [6.021, 6.021, -4.257], [2.007, 2.007, -4.257], [2.007, 6.021, -4.257], [6.021, 4.014, -2.838], [6.021, 0.0, -2.838], [2.007, 4.014, -2.838], [2.007, 0.0, -2.838], [0.0, 0.0, -1.419], [0.0, 4.014, -1.419], [4.014, 0.0, -1.419], [4.014, 4.014, -1.419], [0.0, 2.007, 0.0], [0.0, 6.021, 0.0], [4.014, 2.007, 0.0], [4.014, 6.021, 0.0], [2.007, 6.021, 1.419], [2.007, 2.007, 1.419], [6.021, 6.021, 1.419], [6.021, 2.007, 1.419], [2.007, 0.0, 2.838], [2.007, 4.014, 2.838], [6.021, 0.0, 2.838], [6.021, 4.014, 2.838], [4.014, 4.014, 4.257], [4.014, 0.0, 4.257], [8.028, 4.014, 4.257], [8.028, 0.0, 4.257], [4.045, 6.034, 5.661], [4.003, 2.01, 5.752], [8.344, 5.986, 5.65], [8.017, 2.018, 5.716], [1.919, 2.498, 7.274], [6.086, 1.604, 7.284], [2.386, 5.463, 7.508], [7.814, 4.49, 7.625], [5.252, 6.699, 7.714], [7.908, 7.348, 7.709], [5.291, 4.024, 7.868], [2.508, 0.048, 7.875], [1.33, 3.84, 9.601], [6.537, 0.314, 9.659], [3.928, 2.085, 9.763], [6.638, 5.629, 9.751], [1.214, 1.2, 9.76], [6.641, 2.938, 9.767], [1.252, 6.515, 9.763], [3.928, 4.792, 9.808], [3.906, 7.418, 9.859], [2.614, 2.947, 11.915], [5.249, 1.205, 11.929], [7.945, 2.079, 11.929], [7.961, 4.745, 11.946], [5.278, 3.865, 11.946], [7.922, 7.425, 11.952], [2.56, 0.298, 11.962], [5.301, 6.537, 11.984], [2.556, 5.629, 11.981], [3.924, 4.749, 14.177], [1.246, 3.852, 14.182], [6.602, 2.961, 14.166], [3.932, 7.428, 14.177], [1.248, 6.531, 14.182], [6.597, 5.634, 14.173], [3.929, 2.081, 14.164], [1.243, 1.19, 14.171], [6.601, 0.297, 14.175], [2.597, 5.641, 16.403], [7.92, 4.739, 16.402], [5.26, 3.857, 16.412], [2.594, 0.31, 16.378], [7.923, 7.408, 16.378], [5.26, 6.532, 16.407], [2.6, 2.973, 16.403], [7.92, 2.075, 16.405], [5.259, 1.185, 16.408]]}, "structure_relaxed_in_r2scan": {"lattice_angstrom": [[8.028, 0.0, 0.0], [0.0, 8.028, 0.0], [-0.764, -2.176, 34.034]], "species": ["Mo", "Mo", "Mo", "Mo", "Mo", "Mo", "Mo", "Mo", "Mo", "Mo", "Mo", "Mo", "Mo", "Mo", "Mo", "Mo", "Mo", "Mo", "As", "As", "Al", "Al", "As", "As", "Al", "Al", "Al", "As", "As", "As", "As", "Al", "Al", "Al", "Al", "As", "As", "As", "As", "Al", "Al", "Al", "Al", "As", "As", "As", "As", "Al", "Al", "Al", "Al", "As", "As", "As", "As", "Al", "Al", "Al", "Al", "As", "As", "As", "As", "Al", "Al", "Al", "Al", "As", "As", "As", "As", "Al", "Al", "Al", "Al", "Al", "Al", "As", "As", "Mo", "Mo", "Mo", "Mo", "Mo", "Mo", "Mo", "Mo", "Mo", "Mo", "Mo", "Mo", "Mo", "Mo", "Mo", "Mo", "Mo", "Mo", "Mo", "Mo", "Mo", "Mo", "Mo", "Mo", "Mo", "Mo", "Mo", "Mo", "Mo", "Mo", "Mo", "Mo", "Mo", "Mo", "Mo", "Mo"], "cartesian_positions_angstrom": [[2.056, 0.674, -15.526], [1.963, 3.347, -15.532], [2.011, 6.025, -15.477], [4.678, 4.244, -15.477], [7.373, 7.807, -15.471], [7.35, 2.473, -15.47], [4.706, 1.544, -15.47], [4.707, 6.905, -15.427], [7.35, 5.143, -15.428], [0.733, 1.554, -13.367], [3.299, 2.464, -13.376], [3.332, 5.06, -13.373], [0.694, 6.984, -13.364], [6.042, 3.342, -13.291], [5.998, 0.696, -13.276], [0.62, 4.283, -13.2], [3.405, 7.762, -13.201], [6.028, 6.024, -13.228], [7.695, 2.473, -11.352], [4.299, 1.528, -11.326], [2.292, 3.634, -11.178], [1.738, 0.377, -11.17], [0.159, 5.939, -11.146], [3.858, 6.09, -11.145], [6.022, 6.013, -9.988], [6.014, 2.0, -9.686], [2.008, 6.019, -9.437], [2.044, 3.77, -8.591], [1.964, 0.237, -8.584], [6.056, 7.954, -8.458], [5.982, 4.075, -8.457], [0.02, 3.975, -7.141], [3.99, 0.033, -7.139], [0.028, -0.008, -7.074], [3.98, 4.017, -7.077], [3.987, 6.05, -5.696], [4.014, 2.006, -5.672], [8.052, 5.986, -5.695], [8.026, 2.004, -5.671], [6.021, 2.007, -4.257], [6.021, 6.021, -4.257], [2.007, 2.007, -4.257], [2.007, 6.021, -4.257], [6.021, 4.014, -2.838], [6.021, 0.0, -2.838], [2.007, 4.014, -2.838], [2.007, 0.0, -2.838], [0.0, 0.0, -1.419], [0.0, 4.014, -1.419], [4.014, 0.0, -1.419], [4.014, 4.014, -1.419], [0.0, 2.007, 0.0], [0.0, 6.021, 0.0], [4.014, 2.007, 0.0], [4.014, 6.021, 0.0], [2.007, 6.021, 1.419], [2.007, 2.007, 1.419], [6.021, 6.021, 1.419], [6.021, 2.007, 1.419], [2.007, 0.0, 2.838], [2.007, 4.014, 2.838], [6.021, 0.0, 2.838], [6.021, 4.014, 2.838], [4.014, 4.014, 4.257], [4.014, 0.0, 4.257], [8.028, 4.014, 4.257], [8.028, 0.0, 4.257], [4.073, 6.037, 5.649], [3.992, 2.018, 5.765], [8.369, 5.99, 5.647], [8.006, 2.009, 5.679], [1.869, 2.459, 7.293], [6.089, 1.626, 7.294], [2.486, 5.484, 7.548], [7.856, 4.649, 7.696], [5.266, 6.705, 7.71], [7.931, 7.413, 7.704], [5.378, 4.06, 7.815], [2.471, 0.027, 7.834], [1.329, 3.818, 9.626], [6.546, 0.306, 9.662], [3.943, 2.059, 9.758], [6.619, 5.658, 9.789], [1.246, 1.183, 9.785], [6.613, 2.934, 9.788], [1.225, 6.49, 9.789], [3.933, 4.746, 9.766], [3.898, 7.41, 9.82], [2.624, 2.958, 11.919], [5.224, 1.172, 11.915], [7.937, 2.069, 11.938], [7.939, 4.722, 11.959], [5.27, 3.84, 11.96], [7.936, 7.429, 11.959], [2.567, 0.291, 11.968], [5.282, 6.516, 11.975], [2.562, 5.637, 11.961], [3.927, 4.737, 14.144], [1.245, 3.849, 14.138], [6.599, 2.942, 14.132], [3.925, 7.415, 14.148], [1.248, 6.522, 14.137], [6.603, 5.621, 14.135], [3.926, 2.066, 14.147], [1.246, 1.19, 14.136], [6.608, 0.28, 14.144], [2.592, 5.632, 16.371], [7.932, 4.733, 16.356], [5.26, 3.848, 16.37], [2.583, 0.289, 16.352], [7.938, 7.404, 16.345], [5.27, 6.518, 16.37], [2.594, 2.963, 16.364], [7.932, 2.066, 16.372], [5.259, 1.174, 16.371]]}}], "notes_on_the_results": {"notes": ["the search could add or remove atoms at the chemical potentials given, as if from a reservoir, and the interface energy includes what that gained; had the two crystals been their only source, with pure elements left over, the same cells would give 1.72 J/m², or less if those elements reacted in turn"]}, "run_times": ["structure search with the learned potential PET-MAD, 5 runs (80 to 153 atoms): 322 to 687 s each on 16 vCPUs (AMD EPYC, Intel Xeon).", "r²SCAN relaxation in our DFT code, 2 runs (115 to 141 atoms): 197 to 283 s each on 16 vCPUs (AMD EPYC, Intel Xeon).", "r²SCAN single point in our DFT code (141 atoms): 661 s on 16 vCPUs (AMD EPYC).", "r²SCAN single point in our DFT code (115 atoms): 107 s on 16 vCPUs (AMD EPYC)."]}